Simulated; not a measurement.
{"formula": "RbAg3Cd(CN)6", "space_group": "P312", "property": "dielectric response", "method": {"name": "r²SCAN perturbation theory, at 0 K", "program": "dft", "known_error": "In our tests against measurements, in r²SCAN, electronic permittivities under 5, in transition metals' compounds, were typically 10% off (4 crystals), and static ones under 20 were 4% off (85, mostly measured at room temperature)."}, "notes": ["The indices and the reflectance, at normal incidence, hold well below the gap and above the vibrations, and the polarisability is by Clausius and Mossotti's relation. A single permittivity is a mean over directions, and the single index and the reflectance follow from the mean electronic permittivity. The principal indices are listed lowest first, and the birefringence is their spread.", "Tensors have x along a and y in the plane of a and b, and a Born tensor is that of the atom at its site's listed position, with a row for each direction of the field.", "The listed frequencies are harmonic, at Γ and transverse, with each degenerate set given once. Stability away from Γ wasn't calculated.", "The static permittivity is for a cell that keeps its shape, so it leaves out any part from a piezoelectric strain.", "The remaining notes are on the crystal's structure and ground state.", "The gap in r²SCAN is typically 20 to 30% too narrow, by our tests."], "values": {"static_permittivity": 4.81, "electronic_permittivity": 2.8, "ionic_permittivity": 2.02, "refractive_index": 1.67, "principal_refractive_indices": [1.656, 1.656, 1.707], "birefringence": 0.052, "reflectance_below_the_gap": 0.063, "electronic_polarisability_Å3_per_formula_unit": 32.0, "static_permittivity_tensor": [[4.76, 0, 0], [0, 4.76, 0], [0, 0, 4.92]], "electronic_permittivity_tensor": [[2.74, 0, 0], [0, 2.74, 0], [0, 0, 2.92]], "born_charges_e": [{"site": "Rb", "mean": 1.25, "tensor": [[1.17, 0, 0], [0, 1.17, 0], [0, 0, 1.4]]}, {"site": "Ag", "mean": 0.56, "tensor": [[0.79, -0.13, -0.22], [-0.13, 0.64, -0.37], [-0.14, -0.23, 0.23]]}, {"site": "Cd", "mean": 2.82, "tensor": [[2.51, 0, 0], [0, 2.51, 0], [0, 0, 3.44]]}, {"site": "C", "mean": -0.08, "tensor": [[-0.5, -0.11, 0.12], [-0.18, -0.1, -0.44], [0.19, -0.35, 0.36]]}, {"site": "N", "mean": -0.88, "tensor": [[-0.62, -0.24, -0.45], [-0.15, -0.73, -0.31], [-0.35, -0.38, -1.29]]}], "infrared_active_frequencies_cm-1": [30, 36, 41, 43, 67, 93, 98, 112, 141, 144, 163, 176, 203, 267, 269, 283, 310, 332, 338, 381, 427, 429, 2209, 2209, 2218], "permittivity_that_each_adds": [0.18, 0.11, 0.07, 0.01, 0.05, 0.0, 0.05, 0.13, 0.54, 0.37, 0.32, 0.08, 0.01, 0.0, 0.0, 0.0, 0.02, 0.0, 0.0, 0.0, 0.04, 0.02, 0.0, 0.01, 0.0], "other_optical_frequencies_cm-1": [49, 128, 180, 295, 340, 440, 2225], "highest_polar_longitudinal_frequency_cm-1": 2218}, "structure": {"cell": {"a": 7.054, "c": 8.305}, "sites": [["Rb", "1a", 0, 0, 0], ["Ag", "3k", 0.8179, 0.1821, 0.5], ["Cd", "1c", "1/3", "2/3", 0], ["C", "6l", 0.3496, 0.0219, 0.7085], ["N", "6l", 0.0708, 0.4073, 0.8271]], "relaxed_in": "r²SCAN", "starting_structure": "a calculated one from the Materials Project"}, "ground_state": {"method": "r²SCAN", "program": "dft", "energy_above_hull_meV_per_atom": 313, "magnetic_order": "none"}, "notes_on_the_results": {"notes": ["Of the 2.02 that the ions add to the mean permittivity, 0.54 comes from the vibration at 141 cm⁻¹ (kinetic energy 40% N, 32% Cd and 19% C), 0.37 from that at 144 cm⁻¹ (48% Cd, 21% Ag, 14% N and 12% Rb) and 0.32 from that at 163 cm⁻¹ (53% N and 35% C). The lowest vibration that adds 0.1 or more is at 30 cm⁻¹ (51% Ag, 18% Rb, 13% N and 10% Cd), and adds 0.18. The polar vibrations' mean frequency, weighted by what each adds and taken over inverse squares, is 69 cm⁻¹.", "The lowest optical vibration's kinetic energy is 51% Ag, 18% Rb, 13% N and 10% Cd, and the highest one's 55% C and 45% N."]}, "run_times": {"this_property": ["r²SCAN DFPT Γ-point phonons, permittivity and Born charges with their ground state (17 atoms, 4×4×4 k-mesh, further k-points of its own for the field's response): 64 s on 16 vCPUs (Intel Xeon)."]}}